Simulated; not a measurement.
{"formula": "AuRh(SO4)2", "space_group": "C2/m", "property": "refractive index and optical absorption", "method": {"name": "r²SCAN by independent particles, moved to HSE06's gap, without excitons, local fields, phonons or spin–orbit coupling", "program": "dft", "known_error": "In our tests on 54 crystals with direct gaps over 1.2 eV, it missed the refractive index measured below the gap by 3% on average, while Abbe numbers were about a quarter too high, and absorption near the edge was often only half the measured."}, "notes": ["If p, d or f levels of Au form a band edge, spin–orbit coupling mixes them, which can brighten a weak or forbidden transition, though not one that parity forbids, and can shrink the spread between polarisations.", "If this gap lies between the filled and the empty d levels of Rh, excitations within that shell can absorb light far below it.", "The onsets share the error of HSE06's gap. In our tests on 13 compounds of Ru, Rh or Os without moments, to which it gave under 2.3 eV, HSE06's gap was always wider than the measured one, by 0.35 eV on average.", "Coordinates of k are in the reciprocal axes of the conventional cell.", "The remaining notes are on the crystal's structure and ground state.", "In our tests on compounds of Rh, Ir, Pd, Pt or Au with oxygen or a halogen, the gap in r²SCAN was typically 30 to 50% narrower than HSE06's, which may itself be too wide.", "With spin–orbit coupling a gap in r²SCAN is usually too narrow, so it needn't be nearer the real one than the gap without."], "caution": "Some of these results are doubtful; see the notes after them.", "values": {"refractive_index_at_long_wavelengths": 1.93, "electronic_permittivity": 3.73, "refractive_index_at_589_nm": 2.05, "refractive_index_at_589_nm_by_polarisation": {"at 39° from c": 1.97, "along b": 2.01, "at 47° from a": 2.15}, "birefringence_at_long_wavelengths": 0.103, "birefringence_at_589_nm": 0.181, "abbe_number": null, "onset_of_direct_absorption_at_1_per_μm_eV": 2.68, "onset_above_band_gap_eV": 0.13, "onset_of_direct_absorption_at_10_per_μm_eV": 3.11, "direct_absorption_at_589_nm_per_μm": 0, "efficiency_of_an_ideal_solar_cell_0.5_μm_thick_by_direct_absorption_percent": 8.9}, "structure": {"cell": {"a": 8.079, "b": 5.206, "c": 8.03, "beta": 98.53}, "sites": [["Au", "2a", 0, 0, 0], ["Rh", "2c", 0, 0, 0.5], ["S", "4i", 0.3324, 0, 0.3069], ["O", "4i", 0.2349, 0, 0.1384], ["O", "4i", 0.2383, 0, 0.4507], ["O", "8j", 0.0578, 0.268, 0.6831]], "relaxed_in": "r²SCAN", "starting_structure": "a calculated one from the Alexandria database"}, "ground_state": {"method": "r²SCAN", "program": "dft", "energy_above_hull_meV_per_atom": 67, "magnetic_order": "none"}, "notes_on_the_results": {"notes": ["Every transition is moved up by 1.25 eV, which makes the least direct gap 2.62 eV, as in HSE06. The band gap in HSE06 is 2.56 eV, and without phonons nothing is absorbed between the two.", "The transition across r²SCAN's least direct gap, at the zone-boundary point k = (0.5, 0.5, 0), is forbidden or nearly so: its Kane energy 2|p|²/m is under 0.01 eV. No transition at that point up to 3.0 eV higher has a mean Kane energy of 1 eV.", "Some polarisation reaches 1 per μm at 2.66 eV, and at 3.07 eV all of them do, a spread of 0.42 eV. The first polarisation lies at 49° from c and the last at 37° from c, 86° apart.", "Up to 10 eV, the mean ε₂, smoothed by 0.1 eV, has peaks of 3.1 at 3.3 eV, 2.4 at 5.9 eV, 1.9 at 6.9 eV and 2.4 at 8.3 eV.", "The mean index rises by 0.1658 from 656 to 486 nm, for an Abbe number of 6.3, which doesn't count, since the crystal absorbs at or near those wavelengths.", "Sunlight (AM1.5G) offers 5.5 mA/cm² above the band gap of 2.56 eV, of which a film 500 nm thick on a mirror, with no reflection at its front, absorbs 4.3 by direct transitions. With only the radiative loss of a perfect absorber with that gap, a film's efficiency would be 8.9%.", "Spin–orbit coupling, which is left out, narrows the least direct gap by 0.24 eV, and may move the onsets by as much."]}, "run_times": {"this_property": ["HSE06 single point with band energies (12 atoms, 108 k-points, bands at 5 k-points): 34 s on 16 vCPUs (AMD EPYC).", "r²SCAN single point with independent-particle optics, 2 runs (12 atoms, 108 k-points): 14 s (1 k-point for the optics, 21 empty bands) and 4.5 min (42 empty bands, k·p interpolation between the k-points) on 4 vCPUs (AMD EPYC).", "Together these used 28 vCPU-minutes."]}}